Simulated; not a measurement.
{"formula": "Li7SbO6", "space_group": "R3", "property": "band gap", "method": {"name": "HSE06, without phonons or spin–orbit coupling, but for the values that name the coupling", "program": "dft"}, "notes": ["HSE06's band edges were sought on its k-mesh, at points where the ground state's bands lie at or near their edges, and where its own levels pointed to a narrower gap. So a place that symmetry doesn't fix is usually taken from those bands, and is only rough.", "The change that spin–orbit coupling makes to the gap is from HSE06 made self-consistent with it.", "Coordinates of k are in the reciprocal axes of the conventional cell.", "The remaining notes are on the crystal's structure and ground state.", "A real form can lie above another if it is made at high pressure or temperature. DFT can also misrank two forms, as r²SCAN puts rutile above anatase, and hcp Co above bcc."], "structure": {"cell": {"a": 5.535, "c": 14.513}, "sites": [["Li", "3a", 0, 0, 0], ["Li", "9b", 0.0058, 0.3906, 0.4609], ["Li", "9b", 0.0161, 0.7322, 0.565], ["Sb", "3a", 0, 0, 0.3475], ["O", "9b", 0.0484, 0.6738, 0.0962], ["O", "9b", 0.0573, 0.3538, 0.9325]], "relaxed_in": "r²SCAN", "starting_structure": "a calculated one from the Materials Project"}, "values": {"band_gap_eV": 5.67, "gap_type": "indirect", "valence_top_at": "near k = (0.28, −0.14, 0.67)", "conduction_bottom_at": "Γ", "least_direct_gap_eV": 5.75, "least_direct_gap_at": "Γ", "band_gap_with_spin_orbit_eV": 5.68, "least_direct_gap_with_spin_orbit_eV": 5.75}, "ground_state": {"method": "r²SCAN", "program": "dft", "energy_above_hull_meV_per_atom": 23, "band_gap_eV": 4.57, "band_gap_with_spin_orbit_eV": 4.57, "magnetic_order": "none"}, "notes_on_the_results": {"notes": ["The remaining notes are on the crystal's structure and ground state.", "Another structure of this formula, one from the Materials Project in space group P1, lies 17 meV per atom below the crystal."], "on_the_method": {"known_error": "In our tests on crystals other than halides to which it gave 4 to 6 eV, HSE06 missed 14 measured band gaps by 0.4 eV on average, nearly always too narrow, and 28 edges of absorption by as much, either way."}}, "run_times": {"this_property": ["HSE06 single point with band energies, 2 runs (14 atoms): 11 s (3×3×3 k-mesh, bands at 1 k-point) and 15 s (50 k-points, bands at 3 k-points) on 16 vCPUs (AMD EPYC).", "HSE06+SOC single point with band energies (14 atoms, 3×3×3 k-mesh, bands at 1 k-point): 62 s on 16 vCPUs (AMD EPYC).", "Together these used 23 vCPU-minutes."]}}